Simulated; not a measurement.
{"formula": "InGaS2", "space_group": "I4/mcm", "property": "orbital make-up of the electronic states", "method": {"name": "r²SCAN, with Löwdin's projections of the states", "program": "our DFT code", "known_error": "In our tests on 61 crystals, our DFT code and VASP agreed within 0.05 eV on a centre and 1 point on a share nine times in ten, but another choice of orbitals often changes a share by 10 to 60% of itself, and typically moves a centre by 0.1 eV, or by 0.3 for an early metal's d and 0.7 for a metal's p."}, "notes": ["Our DFT code projects the states on free atoms' orbitals, made orthogonal by Löwdin's method, and our own script averages over energy, so counts and shares are approximate.", "A shell's centre is the mean energy of the middle 80% of its filled states, over all its element's atoms, and its marks are the means around their 10% and 90% points. Its count includes its share of the bonds, so a formally empty shell has one too.", "Energies are from the Fermi level, and states are counted down to −17 eV. A shell may have gaps between its marks, so its centre is a mean and needn't be a level. Weight in a distant band can pull a mark far out, and the centre too.", "Densities of states are of both spins, and are converged to about 5%, except beside narrow peaks and in dips. Those at the Fermi level are averaged over about 0.1 eV, so beside a steep edge they take in its tail.", "The rest of the states lies in shells that aren't named, such as most elements' outer s, or in no orbital, as between the atoms.", "These states are calculated without spin–orbit coupling, which would split In 5p."], "structure": {"cell": {"a": 7.892, "c": 5.907}, "sites": [["In", "4c", 0, 0, 0], ["Ga", "4b", 0, 0.5, 0.25], ["S", "8h", 0.156, 0.656, 0]], "relaxed_in": "r²SCAN", "starting_structure": "a calculated one from the Alexandria database"}, "values": {"filled_shells": {"In 5s": {"electrons_per_atom": 1.3, "centre_eV": -4.31, "lower_mark_eV": -6.8, "upper_mark_eV": -0.9}, "In 5p": {"electrons_per_atom": 1.5, "centre_eV": null, "lower_mark_eV": null, "upper_mark_eV": -0.4}, "Ga 4s": {"electrons_per_atom": 0.9, "centre_eV": -8.2, "lower_mark_eV": -14.5, "upper_mark_eV": -5.0}, "Ga 4p": {"electrons_per_atom": 1.7, "centre_eV": null, "lower_mark_eV": null, "upper_mark_eV": -2.7}, "S 3p": {"electrons_per_atom": 4.6, "centre_eV": -3.43, "lower_mark_eV": -6.3, "upper_mark_eV": -1.6}}, "states_at_the_fermi_level_per_eV_per_atom": 0.026, "mean_states_per_eV_per_atom_in_ranges_from_the_fermi_level": {"−1.5 to 0 eV": 0.29, "−0.3 to 0 eV": 0.097, "0 to 0.3 eV": 0.012, "0 to 1.5 eV": 0.037}, "shares_at_the_fermi_level_percent": {"S 3p": 44, "In 5p": 28, "In 5s": 22, "Ga 4p": 2, "the rest": 4}, "states_at_the_fermi_level_per_eV_per_atom_of_its_element": {"In 5s": 0.023, "In 5p": 0.03, "Ga 4s": 0.0, "Ga 4p": 0.002, "S 3p": 0.023}}, "ground_state": {"method": "r²SCAN", "program": "our DFT code", "energy_above_hull_meV_per_atom": 19, "magnetic_order": "none"}, "notes_on_the_results": {"notes": ["Part of In 5p lies far down, among the s bands, which pull its lower mark down to −10.9 eV, and can pull its centre too, which comes out at −3.35 eV, so neither is given as a value.", "Part of Ga 4p lies far down, among the s bands, which pull its lower mark down to −13.9 eV, and can pull its centre too, which comes out at −7.15 eV, so neither is given as a value.", "Within 1.5 eV of the Fermi level the density of states, per eV and atom and averaged over about 0.1 eV, is highest (0.44) at −1.20 eV. It stays above half of that from −1.48 to −0.28 eV. Within 1.5 eV of the Fermi level it is lowest (0.011) at +0.15 eV."]}, "run_times": {"this_property": ["Our DFT code, r²SCAN single point with density of states (8 atoms, 8×8×8 k-mesh, 14×14×14 k-mesh for the density of states): 15 s on 16 vCPUs (AMD EPYC)."]}}